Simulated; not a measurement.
{"formula": "RbNpI4", "space_group": "P-1", "property": "refractive index and optical absorption", "method": {"name": "r²SCAN+rVV10 by independent particles, moved to HSE06's gap, without excitons, local fields, phonons or spin–orbit coupling", "program": "dft", "known_error": "We have no test on magnets, and in our tests on 54 other crystals with direct gaps over 1.2 eV, it missed the refractive index measured below the gap by 3% on average."}, "notes": ["In a magnet one shift for all transitions is crude, and those within an ion's own shell, which colour many such crystals, are missing. Local fields would lower the index and the absorption most for light polarised perpendicular to its layers. In our tests on four layered semiconductors, that index less the one within the layers was 0.2 to 0.6 too high, so a large birefringence may be half the real one, and a small one many times too small or of the wrong sign. With Np, spin–orbit coupling could lower the edge by anything from almost nothing to about 1.2 eV, and no value from this spectrum is corrected for that. If p, d or f levels of Np and I form a band edge, spin–orbit coupling mixes them, which can brighten a weak or forbidden transition, though not one that parity forbids, and can shrink the spread between polarisations. r²SCAN+rVV10 misplaces the f levels of Np, so the transitions from or to them are unreliable.", "Spin–orbit coupling, which is left out, splits a partly filled f shell, and may change the gap and this spectrum markedly.", "The onsets share the error of HSE06's gap. We have no test on such magnets, and in our tests on four magnetic dioxides of actinides HSE06 missed the measured gap by 0.3 eV on average.", "Coordinates of k are in the reciprocal axes of the conventional cell.", "The remaining notes are on the crystal's structure and ground state.", "A partly filled 5f shell has several states in r²SCAN, and a calculation can end in one that is up to 0.1 eV per atom above the lowest, with another gap and another ranking of the magnetic orders.", "The ground state's moments on neptunium are the spins alone, without the orbital moments that spin–orbit coupling brings. The real moments on neptunium, and their order, may be quite different, or they may vanish.", "r²SCAN puts the filled 5f levels of neptunium too high and the empty ones too low, so the real gap may be much wider than r²SCAN's, as it was by 1.5 to 2 eV in our tests of three dioxides.", "With spin–orbit coupling a gap in r²SCAN+rVV10 is usually too narrow, so it needn't be nearer the real one than the gap without.", "r²SCAN+rVV10 can choose the wrong magnetic order, or give one to a crystal that really has none."], "caution": "The crystal's structure or ground state is in some doubt; see the notes after the results.", "structure": {"cell": {"a": 4.683, "b": 8.33, "c": 8.59, "alpha": 106.4, "beta": 105.84, "gamma": 105.51}, "sites": [["Rb", "1a", 0, 0, 0], ["Np", "1g", 0, 0.5, 0.5], ["I", "2i", 0.2861, 0.9109, 0.656], ["I", "2i", 0.3735, 0.5067, 0.2412]], "relaxed_in": "r²SCAN+rVV10", "starting_structure": "a calculated one from the Alexandria database"}, "values": {"refractive_index_at_long_wavelengths": 1.91, "electronic_permittivity": 3.66, "refractive_index_at_589_nm": 1.99, "refractive_index_at_589_nm_by_polarisation": {"at 16° from c": 1.91, "at 24° from b": 2.0, "at 24° from a": 2.07}, "birefringence_at_long_wavelengths": 0.1, "birefringence_at_589_nm": 0.154, "abbe_number": 12, "onset_of_direct_absorption_at_1_per_μm_eV": 2.81, "onset_above_band_gap_eV": 0.08, "onset_of_direct_absorption_at_10_per_μm_eV": 3.96, "direct_absorption_at_589_nm_per_μm": 0, "efficiency_of_an_ideal_solar_cell_0.5_μm_thick_by_direct_absorption_percent": 6.4}, "ground_state": {"method": "r²SCAN+rVV10", "program": "dft", "energy_above_hull_meV_per_atom": 87, "magnetic_order": "ferromagnetic", "kind_of_order_is_decided_in_this_method": false}, "notes_on_the_results": {"notes": ["Every transition is moved up by 1.01 eV, which makes the least direct gap 2.78 eV, as in HSE06. The band gap in HSE06 is 2.73 eV, and without phonons nothing is absorbed between the two.", "The transition across r²SCAN+rVV10's least direct gap, at a point near k = (0.08, −0.07, 0.39), is weak: its Kane energy 2|p|²/m is 0.02 eV, as a mean over polarisations. The first transition at that point whose mean Kane energy is 1 eV or more lies 2.57 eV higher.", "Some polarisation reaches 1 per μm at 2.78 eV, and at 3.90 eV all of them do, a spread of 1.11 eV. The first polarisation lies at 14° from a and the last at 40° from a, 53° apart. In between, the strongest absorption falls back to 1.6 per μm, at 3.74 eV.", "Up to 10 eV, the mean ε₂, smoothed by 0.1 eV, has peaks of 0.88 at 3.0 eV, 1.7 at 4.1 eV, 4.1 at 6.1 eV and 5.2 at 8.3 eV.", "Sunlight (AM1.5G) offers 3.7 mA/cm² above the band gap of 2.73 eV, of which a film 500 nm thick on a mirror, with no reflection at its front, absorbs 2.9 by direct transitions. With only the radiative loss of a perfect absorber with that gap, a film's efficiency would be 6.4%.", "The remaining notes are on the crystal's structure and ground state.", "The magnetic order is undecided, since the lowest states are too close to rank with confidence.", "The gap depends on the order: in r²SCAN+rVV10 and on the same k-points, another state, with opposed spins and no net moment, has a gap that is 0.05 eV wider."]}, "run_times": {"this_property": ["HSE06 single point with band energies, 2 runs (6 atoms, 32 k-points, bands at 5 k-points, spin-polarised): 5.6 to 7.5 min each on 16 vCPUs (Intel Xeon).", "PBEsol+U single point, 2 runs (6 atoms, 12 k-points, spin-polarised): 16 s to 2.3 min each on 4 vCPUs (Intel Xeon).", "PBEsol+U search for the lowest filling of the orbitals (6 atoms, 12 k-points, spin-polarised, light settings): 2.1 min on 4 vCPUs (Intel Xeon).", "r²SCAN+rVV10 single point with independent-particle optics, 2 runs (6 atoms, 168 k-points, spin-polarised): 6.4 min (1 k-point for the optics, 27 empty bands) and 26 min (60 empty bands, k·p interpolation between the k-points) on 16 vCPUs (Intel Xeon).", "Together these used 12 vCPU-hours."]}}